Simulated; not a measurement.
{"formula": "SrMg2S3", "space_group": "P-3m1", "property": "doping limits", "method": {"name": "r²SCAN supercells of the charged native defects, at one k-point, corrected for their size, and set against HSE06's band edges", "program": "VASP 6.6.1, with our DFT code for the band edges and the permittivity, and pydefect 0.10.1 for the correction", "known_error": "Where two crystals' limits differed by 0.75 eV or more, the one with the lower value had reached the higher measured carrier density in 26 of 26 p-type pairs, mostly against three oxides, and 36 of 47 n-type ones, and in wide gaps the limits can be too hopeful by 0.7 eV or more."}, "notes": ["The limits are from vacancies of Sr, Mg and S; interstitial Sr, Mg and S; the antisites S on Sr, S on Mg, Sr on S and Mg on S. Net charges are in brackets, with any spin. With its electrons paired, each is taken at its usual charges, or, if it has none, at growing charges of both signs, up to one that is too great for it, and beyond 4 only as far as its ions' full charges lead. Unpaired electrons are tried where one of those states has a level for them. A listed state needn't be the defect's stable one anywhere in the gap, and at a high charge may include carriers that the host traps beside it. The supercell has 54 atoms, and its images lie 11.6 Å apart. There, at one mean-value k-point, away from Γ, VASP relaxed 72 defect structures with PBEsol, and then, with r²SCAN, each defect's best at each charge that it held. A relaxation stops, often at its first step in the second functional, once it is predicted to gain under 4 meV more in the first or 8 meV in the second, and that gain is counted. One that runs out of steps may have up to 50 meV left. The size correction (after Kumagai and Oba) uses a static permittivity of 13.7 to 15.2 by axis.", "A limit is the Fermi level at which the first of these native defects costs nothing, and says nothing of whether a dopant dissolves or is shallow.", "The remaining notes are on the crystal's structure and ground state.", "The gap in r²SCAN is typically 20 to 30% too narrow, by our tests."], "caution": "Some of these results are doubtful; see the notes after them.", "structure": {"cell": {"a": 3.875, "c": 9.542}, "sites": [["Sr", "1a", 0, 0, 0], ["Mg", "2d", "1/3", "2/3", 0.3461], ["S", "1b", 0, 0, 0.5], ["S", "2d", "1/3", "2/3", 0.8029]], "relaxed_in": "r²SCAN", "starting_structure": "a calculated one from the Open Quantum Materials Database"}, "values": {"host_band_gap_eV": 3.54, "p_type_limit_above_valence_band_eV": 0.2, "n_type_limit_below_conduction_band_eV": 0.42, "growth_for_these_limits": "the best for each doping"}, "ground_state": {"method": "r²SCAN", "program": "our DFT code", "energy_above_hull_meV_per_atom": 76, "magnetic_order": "none"}, "notes_on_the_results": {"notes": ["Aligned by the mean electrostatic potential, HSE06's valence-band top lies 0.43 eV below r²SCAN's, and its conduction-band bottom 0.12 eV above r²SCAN's, whose gap is 2.99 eV with the supercell's settings. The chemical potentials are bounded by the crystal's competing phases, calculated in our DFT code with r²SCAN at 0 K. Any lower form of its own formula is ignored. These energies put the crystal 76 meV per atom above its competing phases of other formulas, so it is taken as level with them, which narrows the chemical potentials' range or fixes them. No growth is in equilibrium with so unstable a crystal. Its own atoms' chemical potentials are on average 0.08 eV higher than those that are used, and one element's may be many times that, which could shift a limit either way.", "p-type limit: 0.20 eV, counted from the valence-band top into the gap. With the Fermi level there, S on Sr (2+) and the S vacancy (2+) cost nothing. This is with chemical potentials, counted from the elements at 0 K, of −4.92 eV for Sr, −3.35 eV for Mg and −0.01 eV for S, in equilibrium with solid MgS from the Materials Project and solid SrS from the Materials Project.", "In that growth, with the Fermi level at the valence-band top, the formation energies, in the order in which the donors would pin it, are −0.40 eV for S on Sr (2+), −0.40 eV for the S vacancy (2+), 0.02 eV for S on Mg (2+), 0.23 eV for S on Sr (+, spin 1/2), 0.70 eV for interstitial Mg (2+), 2.23 eV for Mg on S (4+), 2.44 eV for Sr on S (4+), 0.90 eV for S on Mg (+, spin 1/2), 2.79 eV for Mg on S (3+, spin 1/2), 2.19 eV for interstitial Sr (2+), 4.37 eV for Sr on S (3+, spin 1/2), 1.96 eV for the S vacancy (+, spin 1/2), 4.23 eV for Mg on S (2+), 6.82 eV for Sr on S (2+), 5.12 eV for interstitial Sr (+, spin 1/2) and 9.72 eV for Sr on S (+, spin 1/2). S on Sr (2+) has 3 S at 2.11 Å, where Sr had 6 S at 2.92 Å (of which 3 S are now 3.20 to 3.30 Å away), and lies 0.5 Å off the site, and one S atom has moved 0.7 Å towards the defect's site.", "n-type limit: 0.42 eV, counted from the conduction-band bottom into the gap. With the Fermi level there, the Sr vacancy (2−) costs nothing. This is with chemical potentials, counted from the elements at 0 K, of −1.57 eV for Sr, 0.00 eV for Mg and −3.35 eV for S, in equilibrium with elemental Mg, solid MgS from the Materials Project and solid SrS from the Materials Project.", "In that growth, with the Fermi level at the conduction-band bottom, the formation energies, in the order in which the acceptors would pin it, are −0.84 eV for the Sr vacancy (2−), 0.34 eV for the Mg vacancy (2−), 2.68 eV for S on Sr (4−), 3.22 eV for S on Sr (3−, spin 1/2), 6.11 eV for S on Mg (4−), 3.29 eV for S on Sr (2−), 5.49 eV for S on Mg (3−, spin 1/2), 4.77 eV for S on Mg (2−), 4.92 eV for interstitial S (2−), 3.65 eV for the Mg vacancy (−, spin 1/2), 5.34 eV for interstitial S (−, spin 1/2), 5.55 eV for S on Sr (−, spin 1/2) and 6.64 eV for S on Mg (−, spin 1/2). Where a defect costs more at a greater charge, by these energies it never takes that charge with the Fermi level in the gap. Around the Sr vacancy (2−), its 6 nearest S (at first 2.92 Å away) move about 0.05 Å outwards.", "HSE06 often falls short in a gap this wide. DD-RSH-CAM, a hybrid whose exact exchange follows the crystal's screening in r²SCAN, puts the band edges 4.2 eV apart, by our DFT code and without spin–orbit coupling. With its edges in place of HSE06's, the same defects would give a p-type limit of 0.57 eV and an n-type limit of 0.71 eV. In our tests on four oxides and nitrides, published n-type limits lay within about 0.2 eV of DD-RSH-CAM's, and three p-type ones between the two hybrids'.", "S on Sr (4+), S on Sr (3+), S on Mg (4+) and S on Mg (3+) are left out, since each doesn't hold that charge here, and takes electrons from the valence band or from distant atoms. The S vacancy (2−), the S vacancy (−), Sr on S (2−), Sr on S (−), Mg on S (2−) and Mg on S (−) are left out, since each doesn't hold that charge here, and gives electrons to the conduction band or to distant atoms. Whether a defect holds a charge was tested only in PBEsol or r²SCAN, so a state that is left out might be held with the Fermi level between r²SCAN's band edge and HSE06's. The p-type limit lies beyond r²SCAN's own band edge, so such a state could pin the Fermi level sooner. A hole or an electron in a wide orbital that is made of a band's own states is taken to move with that band's edge from r²SCAN to HSE06. The formation energies above include that change, which is 0.43 eV for the Mg vacancy (−, spin 1/2)."]}, "run_times": {"this_property": ["Our DFT code, r²SCAN single point (6 atoms, 72 k-points): 7 s on 4 vCPUs (Intel Xeon).", "Our DFT code, HSE06 single point with band energies (6 atoms, 50 k-points, bands at 2 k-points): 9 s on 16 vCPUs (AMD EPYC).", "Our DFT code, r²SCAN single point with band energies (6 atoms, 144 k-points, bands at 4 k-points): 8 s on 4 vCPUs (Intel Xeon).", "Our DFT code, r²SCAN DFPT Γ-point phonons, permittivity and Born charges with their ground state (6 atoms, 72 k-points, further k-points of its own for the field's response): 21 s on 4 vCPUs (Intel Xeon).", "pydefect, finite-size charge corrections, 101 runs: 1 to 3 s each on 4 vCPUs (AMD EPYC), summing to 4.5 min.", "Our DFT code, r²SCAN DFPT permittivity and Born charges with their ground state (6 atoms, 72 k-points, further k-points of its own for the field's response): 14 s on 4 vCPUs (Intel Xeon).", "Our DFT code, RPA@r²SCAN dielectric matrix at one q-point with its ground state (6 atoms, 4 k-points, 1,114 empty bands, 150 eV screening cutoff): 5 s on 16 vCPUs (Intel Xeon).", "Our DFT code, DD-RSH-CAM single point (6 atoms, 50 k-points): 10 s on 16 vCPUs (Intel Xeon).", "Our DFT code, DD-RSH-CAM's screened stand-in single point with band energies (6 atoms, 50 k-points, bands at 2 k-points): 8 s on 16 vCPUs (AMD EPYC).", "Its runs, timed or not, include those on the perfect crystal, and any on an element, but not those behind its hull of competing phases."]}}